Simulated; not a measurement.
{"formula": "Cs2LiAl3F12", "space_group": "R-3m", "property": "Seebeck coefficient against doping and temperature", "of": {"carriers": "holes"}, "method": {"name": "Boltzmann equation at a constant relaxation time, on r²SCAN's bands with spin–orbit coupling", "program": "The DFT code and BoltzTraP2 26.3.1", "known_error": "In our only tests with gaps over 1 eV in r²SCAN, on three oxides and TiCoSb, whose gaps reach 2.2 eV, it fell short of all 14 measured coefficients, typically by a third."}, "notes": ["BoltzTraP2 interpolated the bands from 43 k-points that symmetry leaves distinct, and misses further points near the edges by about 5 meV.", "Each mass is that of one parabolic band with as many holes and the same conductivity or Seebeck coefficient.", "The values without an axis are for grains of all orientations side by side.", "While one sign of carrier conducts, the coefficient depends on how the relaxation time changes with energy, and not on its length. The second set of values has scattering in proportion to the density of states, which in doped crystals missed measurements by more, nearly always falling short, and sometimes had the wrong sign.", "Doping only moves the Fermi level in the static crystal's bands, which is crude at 10²¹ per cm³. Phonon drag and polarons are left out, and whether the crystal can be so doped or so heated isn't calculated.", "The remaining notes are on the crystal's structure and ground state.", "The gap of a halide in r²SCAN is typically 25 to 35% too narrow, by our tests."], "caution": "Some of these results are doubtful; see the notes after them.", "structure": {"cell": {"a": 6.974, "c": 17.488}, "sites": [["Cs", "6c", 0, 0, 0.373], ["Li", "3a", 0, 0, 0], ["Al", "9d", 0.5, 0, 0.5], ["F", "18h", 0.1255, 0.8745, 0.1821], ["F", "18h", 0.1385, 0.8615, 0.9317]], "relaxed_in": "r²SCAN", "starting_structure": "a measured one from the Crystallography Open Database"}, "values": {"net_doping_per_cm3": [1e+18, 1e+19, 1e+20, 1e+21], "seebeck_coefficient_microvolt_per_K": {"300 K": [833, 635, 436, 238], "600 K": [892, 694, 496, 298], "900 K": [927, 729, 530, 332]}, "seebeck_coefficient_with_scattering_by_density_of_states_microvolt_per_K": {"300 K": [808, 610, 412, 217], "600 K": [887, 689, 491, 294], "900 K": [933, 735, 536, 339]}, "seebeck_coefficient_by_axis_microvolt_per_K": {"a": {"300 K": [827, 629, 431, 233], "600 K": [897, 699, 501, 304], "900 K": [937, 738, 540, 342]}, "c": {"300 K": [842, 644, 445, 245], "600 K": [884, 686, 488, 288], "900 K": [911, 712, 514, 315]}}, "conductivity_over_relaxation_time_1e18_per_ohm_m_s": {"300 K": [0.0019, 0.019, 0.19, 1.8], "600 K": [0.0012, 0.012, 0.12, 1.2], "900 K": [0.00092, 0.0092, 0.092, 0.9]}, "conductivity_over_relaxation_time_by_axis_1e18_per_ohm_m_s": {"a": {"300 K": [0.0018, 0.018, 0.18, 1.7], "600 K": [0.0011, 0.011, 0.11, 1.1], "900 K": [0.00087, 0.0087, 0.087, 0.85]}, "c": {"300 K": [0.0022, 0.022, 0.22, 2.2], "600 K": [0.0014, 0.014, 0.14, 1.4], "900 K": [0.001, 0.01, 0.1, 0.98]}}, "fermi_level_below_the_valence_band_top_eV": {"300 K": [-0.21, -0.15, -0.09, -0.02], "600 K": [-0.46, -0.34, -0.22, -0.1], "900 K": [-0.72, -0.54, -0.36, -0.18]}, "conductivity_mass_in_electron_masses": {"300 K": [15, 15, 15, 15], "600 K": [23, 23, 24, 24], "900 K": [31, 31, 31, 31]}, "seebeck_mass_in_electron_masses": {"300 K": [14, 14, 14, 13], "600 K": [11, 11, 11, 11], "900 K": [9.6, 9.6, 9.6, 9.5]}, "highest_power_factor_over_relaxation_time_1e10_W_per_m_K2_s": {"300 K": 10, "600 K": 10, "900 K": 9.9}, "doping_at_that_power_factor_per_cm3": {"300 K": 1e+21, "600 K": 1e+21, "900 K": 1e+21}, "seebeck_coefficient_at_that_power_factor_microvolt_per_K": {"300 K": 238, "600 K": 298, "900 K": 332}, "gap_of_these_bands_eV": 8.32}, "ground_state": {"method": "r²SCAN", "program": "dft", "energy_above_hull_meV_per_atom": 0, "magnetic_order": "none"}, "notes_on_the_results": {"notes": ["The holes are so heavy that they may hop rather than move in bands, which the calculation assumes.", "The bands have a gap of 8.32 eV, against a gap of 8.32 eV without spin–orbit coupling.", "Within 0.3 eV of their top, the valence bands have maxima at a point near k = (0.24, 0, 1.15) (one valley), at a point near k = (0, 0.29, 1.21) (one valley, 0.03 eV lower), at a point near k = (0.17, 0.17, 1.5) (6 valleys, 0.08 eV lower), at the zone-boundary point k = (0, 0, 1.5) (one valley, 0.09 eV lower) and further off at other points. Here k is in the reciprocal axes of the conventional cell. Valleys with a barrier of under 15 meV between them count as one.", "The highest power factor is sought among the dopings of 10¹⁷ to 10²¹ per cm³ that give the coefficient the carriers' own sign, and leave the Fermi level within 0.5 eV of the gap. At 300, 600 and 900 K it is still rising at one of those limits."]}, "run_times": {"this_property": ["r²SCAN+SOC single point with band energies, 3 runs (18 atoms, 50 k-points): from 8 s (bands at 3 k-points) to 19 s (bands at 52 k-points) on 16 vCPUs (AMD EPYC), summing to 41 s.", "BoltzTraP2, band interpolation and Boltzmann transport (18 atoms, 16 bands, 43 irreducible k-points): 10 s on 4 vCPUs (AMD EPYC).", "BoltzTraP2, band interpolation and search for valleys (18 atoms, 16 bands, 43 irreducible k-points): 3 s on 4 vCPUs (AMD EPYC).", "Together these used 12 vCPU-minutes."]}}